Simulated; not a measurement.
{"formula": "Gd2MgTl", "space_group": "Fm-3m", "property": "orbital make-up of the electronic states", "method": {"name": "r²SCAN, with Löwdin's projections of the states", "program": "our DFT code", "known_error": "In our tests on 61 crystals, our DFT code and VASP agreed within 0.05 eV on a centre and 1 point on a share nine times in ten, but another choice of orbitals often changes a share by 10 to 60% of itself, and typically moves a centre by 0.1 eV, or by 0.3 for an early metal's d and 0.7 for a metal's p."}, "notes": ["Our DFT code projects the states on free atoms' orbitals, made orthogonal by Löwdin's method, and our own script averages over energy, so counts and shares are approximate.", "A shell's centre is the mean energy of the middle 80% of its filled states, over all its element's atoms, and its marks are the means around their 10% and 90% points. Its count includes its share of the bonds, so a formally empty shell has one too.", "r²SCAN puts Gd's filled 4f states about 3 eV too high, and its empty ones too low.", "Energies are from the Fermi level, and states are counted down to −12 eV, or −17 for Gd 5d, Tl 6s and Tl 6p. A shell may have gaps between its marks, so its centre is a mean and needn't be a level. Weight in a distant band can pull a mark far out, and the centre too.", "Densities of states are of both spins, and are converged to about 5%, except beside narrow peaks and in dips. Those at the Fermi level are averaged over about 0.1 eV, so beside a steep edge they take in its tail.", "The rest of the states lies in shells that aren't named, such as most elements' outer s, or in no orbital, as between the atoms. Most metals' empty p shells aren't projected on, so their neighbours' counts and shares take in part of that weight.", "The d shell of Gd is wide enough to take in part of the neighbours' states, so its weight in the filled states and at the Fermi level can be too high.", "These states are calculated without spin–orbit coupling, which would split Gd 4f and Tl 6p.", "The remaining notes are on the crystal's structure and ground state.", "r²SCAN can choose the wrong magnetic order in a metal."], "caution": "The crystal's structure or ground state is in some doubt; see the notes after the results.", "structure": {"cell": {"a": 7.607}, "sites": [["Gd", "8c", 0.25, 0.25, 0.25], ["Mg", "4a", 0, 0, 0], ["Tl", "4b", 0.5, 0.5, 0.5]], "relaxed_in": "r²SCAN", "starting_structure": "a calculated one from the Materials Project"}, "values": {"filled_shells": {"Gd 5d": {"electrons_per_atom": 2.3, "centre_eV": -1.46, "lower_mark_eV": -4.8, "upper_mark_eV": -0.3}, "Gd 4f": {"electrons_per_atom": 7.0, "centre_eV": -5.71, "lower_mark_eV": -5.7, "upper_mark_eV": -5.7}, "Tl 6s": {"electrons_per_atom": 1.4, "centre_eV": -6.91, "lower_mark_eV": -7.4, "upper_mark_eV": -4.9}, "Tl 6p": {"electrons_per_atom": 2.6, "centre_eV": -1.75, "lower_mark_eV": -3.7, "upper_mark_eV": -0.6}}, "states_at_the_fermi_level_per_eV_per_atom": 0.17, "mean_states_per_eV_per_atom_in_ranges_from_the_fermi_level": {"−1.5 to 0 eV": 0.76, "−0.3 to 0 eV": 0.58, "0 to 0.3 eV": 0.15, "0 to 1.5 eV": 2.02}, "shares_at_the_fermi_level_percent": {"Gd 5d": 71, "Tl 6p": 11, "Tl 6s": 3, "Gd 4f": 2, "the rest": 13}, "states_at_the_fermi_level_per_eV_per_atom_of_its_element": {"Gd 5d": 0.24, "Gd 4f": 0.008, "Tl 6s": 0.018, "Tl 6p": 0.076}}, "ground_state": {"method": "r²SCAN", "program": "our DFT code", "energy_above_hull_meV_per_atom": 11, "magnetic_order": "antiferromagnetic"}, "notes_on_the_results": {"notes": ["Within 1.5 eV of the Fermi level the density of states, per eV and atom and averaged over about 0.1 eV, is highest (12.65) at the upper end of that range. Within 1.5 eV of the Fermi level it is lowest (0.12) at +0.10 eV.", "The remaining notes are on the crystal's structure and ground state.", "The crystal's relaxation began in space group I4/mmm with 4 atoms in the primitive cell, and ended within 0.03 Å of the higher symmetry of space group Fm-3m.", "In its magnetic order, a distortion strains the crystal by up to 1.0% and shifts atoms by up to 0.01 Å, which is averaged out in the structure that is given."]}, "run_times": {"this_property": ["Our DFT code, r²SCAN single point with density of states (8 atoms, 256 k-points, 1,800-point k-mesh for the density of states, spin-polarised): 36 s on 16 vCPUs (AMD EPYC)."]}}